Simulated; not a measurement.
{"formula": "SeO2", "space_group": "Pmc2_1", "property": "electronic permittivity and Born charges", "method": {"name": "HSE06 perturbation theory, with the ions held, on the structure from r²SCAN+rVV10", "program": "dft", "known_error": "In our tests of HSE06 on 19 crystals without moments, the electronic permittivity was typically 2% from the measured one, and at worst 35% too low."}, "notes": ["The indices and the reflectance, at normal incidence, hold well below the gap and above the vibrations, and the polarisability is by Clausius and Mossotti's relation. A single permittivity is a mean over directions, and the single index and the reflectance follow from the mean electronic permittivity. The principal indices are listed lowest first, and the birefringence is their spread.", "Tensors have x along a and y in the plane of a and b, and a Born tensor is that of the atom at its site's listed position, with a row for each direction of the field. An element's sites are numbered in the structure's order.", "The structure's stability wasn't tested in HSE06.", "The remaining notes are on the crystal's structure and ground state.", "The gap in r²SCAN+rVV10 is typically 20 to 30% too narrow, by our tests."], "caution": "The crystal's structure or ground state is in some doubt; see the notes after the results.", "values": {"electronic_permittivity": 3.78, "refractive_index": 1.94, "principal_refractive_indices": [1.789, 1.929, 2.103], "birefringence": 0.314, "reflectance_below_the_gap": 0.103, "electronic_polarisability_Å3_per_formula_unit": 4.79, "electronic_permittivity_tensor": [[4.42, 0, 0], [0, 3.72, 0], [0, 0, 3.2]], "born_charges_e": [{"site": "Se1", "mean": 3.53, "tensor": [[4.44, 0, 0], [0, 3.53, -0.73], [0, -0.48, 2.63]]}, {"site": "Se2", "mean": 3.56, "tensor": [[4.42, 0, 0], [0, 3.52, -0.88], [0, -0.38, 2.75]]}, {"site": "Se3", "mean": 3.49, "tensor": [[4.36, 0, 0], [0, 3.38, -0.02], [0, 1.18, 2.72]]}, {"site": "Se4", "mean": 3.51, "tensor": [[4.48, 0, 0], [0, 3.51, 0.01], [0, -1.06, 2.53]]}, {"site": "O1", "mean": -1.62, "tensor": [[-1.32, 0, 0], [0, -2.69, -0.54], [0, 0.18, -0.83]]}, {"site": "O2", "mean": -1.64, "tensor": [[-1.41, 0, 0], [0, -2.63, 0.7], [0, -0.11, -0.87]]}, {"site": "O3", "mean": -1.66, "tensor": [[-1.4, 0, 0], [0, -1.23, -0.78], [0, -0.47, -2.36]]}, {"site": "O4", "mean": -1.62, "tensor": [[-1.43, 0, 0], [0, -1.1, -0.67], [0, -0.13, -2.32]]}, {"site": "O5", "mean": -1.89, "tensor": [[-3.03, 1.56, 0.84], [1.09, -1.55, -0.3], [0.62, -0.46, -1.09]]}, {"site": "O6", "mean": -1.89, "tensor": [[-3.04, -1.57, 0.77], [-1.08, -1.6, 0.34], [0.56, 0.49, -1.03]]}]}, "measured": ["Measured on SeO2 (P42/mbc): refractive index 1.76 (at 589 nm).", "Measured on SeO2 (P42/mbc): size of the birefringence 0.03 (at 589 nm)."], "structure": {"cell": {"a": 5.081, "b": 4.497, "c": 14.603}, "sites": [["Se", "2a", 0, 0.0251, 0], ["Se", "2a", 0, 0.4576, 0.2522], ["Se", "2b", 0.5, 0.1651, 0.6892], ["Se", "2b", 0.5, 0.4122, 0.9418], ["O", "2a", 0, 0.1024, 0.2322], ["O", "2a", 0, 0.3265, 0.474], ["O", "2b", 0.5, 0.0255, 0.5863], ["O", "2b", 0.5, 0.4429, 0.3397], ["O", "4c", 0.2489, 0.4408, 0.669], ["O", "4c", 0.2501, 0.1365, 0.9195]], "relaxed_in": "r²SCAN+rVV10", "starting_structure": "a calculated one from the Materials Project"}, "ground_state": {"method": "r²SCAN+rVV10", "program": "dft", "energy_above_hull_meV_per_atom": 5, "magnetic_order": "none"}, "notes_on_the_results": {"notes": ["The field's k-mesh was a little too coarse. So the response is corrected by two thirds of the change that r²SCAN shows from that mesh to a converged one, since HSE06's electronic permittivity changed by about that share in our tests. Uncorrected, its mean is 3.77.", "The remaining notes are on the crystal's structure and ground state.", "The crystal lies 5 meV per atom above another structure of this formula, a measured one (COD 9008418) in space group P4_2/mbc."]}, "run_times": {"this_property": ["HSE06 single point (24 atoms, 12 k-points): 67 s on 16 vCPUs (AMD EPYC).", "HSE06 DFPT permittivity and Born charges with their ground state (24 atoms, 12 k-points): 26 min on 16 vCPUs (Intel Xeon).", "r²SCAN DFPT permittivity and Born charges with their ground state, 2 runs (24 atoms): 58 s (12 k-points) and 3.1 min (32 k-points, 128-point k-mesh for the field's response in a reduced basis) on 16 vCPUs (AMD EPYC).", "Together these used 8.4 vCPU-hours."]}}